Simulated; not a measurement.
{"formula": "Ba4AuTe3", "space_group": "Pmmm", "property": "electric field gradients and quadrupole couplings", "method": {"name": "r²SCAN+rVV10", "program": "dft", "known_error": "These runs use the DFT code's usual PAW data, as the ground state did."}, "notes": ["The gradients are for atoms at rest. Vzz is the tensor's principal value of largest size. A coupling is the size of eQVzz/h, for the isotope's tabulated quadrupole moment Q (Stone, IAEA, INDC(NDS)-0833, 2021). A site's number counts its element's sites in the structure's order.", "Spin–orbit coupling is left out, which can move the gradients at and beside Au and Te. In our tests it moved some heavy elements' by next to nothing, and Bi's in Bi₂Se₃ by over half.", "The gradients are those of the magnetic state, whose order, uneven filling of the orbitals or slight distortion can give a site a gradient or an asymmetry that the structure's symmetry forbids. Where it makes a site's atoms differ, the largest is given. An NQR line leaves out the hyperfine field of that order, which would split it."], "caution": "Some of these results are doubtful; see the notes after them.", "values": {"sites": {"Ba1": {"Vzz_1e21_V_per_m2": 9.83, "asymmetry": 0.07, "isotope": "137Ba", "quadrupole_coupling_size_MHz": 56.1, "highest_NQR_line_MHz": 28.1}, "Ba2": {"Vzz_1e21_V_per_m2": -0.17, "asymmetry": 0.77, "isotope": "137Ba", "quadrupole_coupling_size_MHz": 0.977, "highest_NQR_line_MHz": 0.534}, "Ba3": {"Vzz_1e21_V_per_m2": 4.83, "asymmetry": 0.74, "isotope": "137Ba", "quadrupole_coupling_size_MHz": 27.5, "highest_NQR_line_MHz": 15.0}, "Au": {"Vzz_1e21_V_per_m2": 12.2, "asymmetry": 0.08, "Vzz_axis": "along c", "isotope": "197Au", "quadrupole_coupling_size_MHz": 161, "highest_NQR_line_MHz": 80.8}, "Te1": {"Vzz_1e21_V_per_m2": 4.63, "asymmetry": 0.46}, "Te2": {"Vzz_1e21_V_per_m2": 1.02, "asymmetry": 0.8}}}, "structure": {"cell": {"a": 4.893, "b": 6.953, "c": 9.825}, "sites": [["Ba", "1a", 0, 0, 0], ["Ba", "1c", 0, 0, 0.5], ["Ba", "2t", 0.5, 0.5, 0.2432], ["Au", "1e", 0, 0.5, 0], ["Te", "1g", 0, 0.5, 0.5], ["Te", "2s", 0.5, 0, 0.2493]], "relaxed_in": "r²SCAN+rVV10", "starting_structure": "a calculated one from the Open Quantum Materials Database"}, "ground_state": {"method": "r²SCAN+rVV10", "program": "dft", "energy_above_hull_meV_per_atom": 93, "magnetic_order": "ferromagnetic", "kind_of_order_is_decided_in_this_method": false}, "notes_on_the_results": {"notes": ["At Au, a coarser mesh of k-points changes the gradient by 5%.", "By Löwdin's projections in the DFT code, Au's d orbitals hold 9.77 electrons, and dxy + dx²−y² − (dxz + dyz)/2 − dz² is 0.00, with z along the axis of Vzz. These counts move charge from anions to cations, so they compare only between sites with like neighbours, and to about 0.03 electron. A positive imbalance makes Vzz more positive, but uneven p orbitals, which aren't counted, often outweigh it.", "The gradient at Au is less sure than the known error says. Those of linear gold(I) were 11 to 38% too small, and those of square-planar gold(III) up to 1.9 mm/s off, most of all where the measured one is near zero.", "At Ba1, Ba2, Ba3, Te1 and Te2, a coarser mesh of k-points may change the gradient by up to a quarter, or by 0.04 × 10²¹ V/m² where it is small.", "Where the asymmetry is near 1, Vzz's sign and axis say little.", "The remaining notes are on the crystal's structure and ground state.", "The crystal's relaxation began in space group Pm with 8 atoms in the primitive cell, and ended within 0.03 Å of the higher symmetry of space group Pmmm.", "The magnetic order is undecided, since no order with opposed spins was tried. DFT often gives a metal weak moments that the real one lacks, so this one's may not be real."]}, "run_times": {"this_property": ["r²SCAN+rVV10 single point with electric field gradients (8 atoms, 1,176 k-points, spin-polarised): 4.6 min on 16 vCPUs (Intel Xeon).", "r²SCAN+rVV10 single point with electric field gradients on a coarser k-mesh as a check (8 atoms, 560 k-points, spin-polarised): 1.8 min on 16 vCPUs (Intel Xeon).", "r²SCAN+rVV10 single point (8 atoms, 240 k-points, spin-polarised): 9.4 min on 16 vCPUs (Intel Xeon).", "Together these used 4.2 vCPU-hours."]}}